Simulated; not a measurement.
{"formula": "Zn2V2O7", "space_group": "C2/c", "property": "barrier to an ion's migration", "of": {"ion": "Zn", "charge": 2, "mechanism": "vacancy", "path": "the easiest"}, "method": {"name": "r²SCAN in a supercell, on paths from nudged elastic bands in the learned potential PET-MAD", "program": "The DFT code, with UPET 0.3.1 and ASE 3.30 for the paths", "known_error": "For doubly charged ions in crystals without moments we have compared only four barriers with measurements, which plain r²SCAN missed by 0.1 to 0.3 eV, three of them too low."}, "notes": ["The barrier is the least energy, above the lowest form of one isolated vacancy, at which the hops that were found join into an endless path. The energy to make the vacancy, its binding to other defects, and zero-point motion are left out.", "The supercell has 88 atoms and repeats every 10.1 Å, with the crystal's lattice held. The vacancy is made by removing Zn²⁺, against a uniform background charge, so no polaron goes with it.", "The potential's own values come from structures that the learned potential PET-MAD relaxed and DFT didn't. The potential was trained on r²SCAN, and has no notion of charge.", "Within one search, any second potential only recalculates the energies, with no atom moved, and its figures aren't given here.", "Fixed settings of the search for hops, unless a run says otherwise: BFGS relaxes the defect's forms to 0.015 eV/Å or for 150 steps, whichever comes first. A band starts with 5 to 9 images between its ends, and has springs of 1 eV/Å² and the improved tangent. FIRE moves it to 0.3 eV/Å or for 25 steps, and then, with its top image climbing and looser limits for the others, to 0.04 eV/Å or for 80 steps. A band that passes a resting place is split there. A top image that hasn't settled is then moved on its own, by BFGS. A hop is given up if its ends relax to other places, if over 0.12 eV/Å is left on its top image, or if an atom jumps over 2.2 Å between images. In a larger cell BFGS relaxes each form and saddle to 0.01 eV/Å or for 110 steps, with a saddle kept from moving along its band. Any band still running 120 minutes into the search is stopped, and so is any relaxation at 180 minutes.", "Fixed settings of DFT's correction of a hop: it takes up to 10 quasi-Newton steps, which start from the potential's force constants and move no atom over 0.2 Å. They end once the next is predicted to change the energy by under 0.02 eV, or 0.06 after the last that is allowed, and that change is added. A saddle whose first forces reach 0.15 eV/Å (rms) is also tested by a step off it, if any step is left.", "The remaining notes are on the crystal's structure and ground state.", "In our tests on thirteen oxides of pentavalent V, the gap in r²SCAN was from 13% narrower than the measured one to 30% wider, and more often wider."], "caution": "Some of these results are doubtful; see the notes after them.", "structure": {"cell": {"a": 7.47, "b": 8.262, "c": 10.1, "beta": 111.62}, "sites": [["Zn", "8f", 0.1773, 0.0744, 0.4791], ["V", "8f", 0.2436, 0.255, 0.7936], ["O", "4e", 0, 0.6879, 0.25], ["O", "8f", 0.1108, 0.096, 0.105], ["O", "8f", 0.2156, 0.2703, 0.3618], ["O", "8f", 0.2169, 0.4163, 0.1143]], "relaxed_in": "r²SCAN", "starting_structure": "a calculated one from the Materials Project"}, "values": {"barrier_eV": 0.92, "path_crosses_the_crystal": "along c", "hops_calculated_in_DFT": [{"between": "two Zn sites", "length_Å": 3.09, "saddle_above_the_lowest_form_eV": 0.86}, {"between": "two Zn sites", "length_Å": 4.4, "direction": "in the ac plane", "saddle_above_the_lowest_form_eV": 0.92}, {"between": "two Zn sites", "length_Å": 3.07, "saddle_above_the_lowest_form_eV": 1.06}, {"between": "two Zn sites", "length_Å": 4.84, "saddle_above_the_lowest_form_eV": 1.11}], "neighbours_of_the_moving_ion": {"at_the_limiting_saddle": "3 O at 1.88 to 2.03 Å, 2 more O at 2.29 to 2.63 Å and 3 V at 2.76 to 3.14 Å", "nearest_other_atom_there": "O at 2.98 Å", "nearest_O_there_had_they_not_moved": "1.78 to 1.98 Å", "nearest_O_when_it_is_on_its_lattice_site": "5 at 1.94 to 2.09 Å"}, "by_the_learned_potential_alone": {"barrier_without_size_correction_eV": null, "energies_along_the_limiting_hop_without_size_correction_eV": [0.0, 0.1, 0.6, 0.86, 0.68, 0.73, 0.86, 0.26, 0.01], "limiting_hop_bows_by_Å": 0.3}}, "ground_state": {"method": "r²SCAN", "program": "dft", "energy_above_hull_meV_per_atom": 0, "magnetic_order": "none"}, "notes_on_the_results": {"notes": ["For the vacancy, DFT's energy is that of a structure which the potential relaxed and DFT didn't, since DFT's forces on it were already small.", "The barrier isn't corrected for the strain between the defect and its periodic copies, which is often worth 0.1 eV. The potential's correction, from a cell of 264 atoms (14.6 Å), wasn't applied, since its energies, on structures that it relaxed and DFT didn't, shift there against each other by up to 0.18 eV, which is more than strain would explain, so the cell's size may matter more than usual. By a sum over point charges, the charge's interaction with its copies makes the barrier too high by about 1.4 eV divided by the static permittivity, which wasn't calculated.", "In the potential, and before any correction for the cell's size, the limiting hop has a resting place on the way, 0.18 eV below the saddle.", "On the potential's vacancy and saddle, r²SCAN found forces of 0.06 eV/Å (rms). Relaxing the saddle in r²SCAN moved atoms by up to 0.07 Å. That took 1 step for the saddle.", "Joining hops into one network in all three directions takes 1.06 eV, by a calculation that rests partly on structures which only the potential relaxed.", "The potential's own barrier has no value, since the top of a hop that may decide the barrier changes from 0.86 to 0.68 eV between supercells of 88 and 264 atoms. Taken as they stand, its energies give 0.86 eV in this supercell.", "The search follows a limited number of forms and hops, and can miss a lower path. Of 9 candidate hops, 4 were followed to a saddle."]}, "run_times": {"this_property": ["The learned potential PET-MAD, relaxations and nudged elastic bands for a vacancy's hops (87 atoms, at least 4 paths, minima and saddles relaxed again with 263 atoms): 13 min on 16 vCPUs (AMD EPYC).", "The learned potential PET-MAD, finite-difference Hessian to precondition DFT's steps, 5 runs (87 atoms): 69 to 88 s each on 4 vCPUs (AMD EPYC), summing to 6.6 min.", "r²SCAN single point, 9 runs (87 atoms, 1 k-point, charged cell): 20 to 36 s each on 4 vCPUs (AMD EPYC), summing to 4.2 min.", "Together these used 4.1 vCPU-hours."]}}